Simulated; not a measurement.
{"formula": "RaSeO3", "space_group": "P2_1/m", "property": "spin–orbit splittings at the band edges", "method": {"name": "r²SCAN with spin–orbit coupling", "program": "dft", "known_error": "In our tests on 11 semiconductors with no atom heavier than tellurium, r²SCAN's split-off energies were typically 5% under the measured ones (in Carrier and Wei, arXiv:cond-mat/0403409), while its gaps are usually too narrow, and its spin splittings have had only one test against measurement (Sakano et al., arXiv:1205.3005)."}, "notes": ["The bands, and so the gap, were made self-consistent with spin–orbit coupling, with no atom moved.", "The crystal has an inversion, which with time reversal keeps every level twofold, so no band's spins are split.", "Coordinates of k are in the reciprocal axes of the conventional cell.", "The remaining notes are on the crystal's structure and ground state.", "Nearly all the compounds of Ra from which the hull is built are copies of like elements' compounds, so a missing competing phase is likelier than usual.", "The gap in r²SCAN is typically 20 to 30% too narrow, by our tests."], "structure": {"cell": {"a": 4.838, "b": 5.765, "c": 7.051, "beta": 107.38}, "sites": [["Ra", "2e", 0.1561, 0.25, 0.2903], ["Se", "2e", 0.4327, 0.25, 0.8363], ["O", "2e", 0.7977, 0.25, 0.8785], ["O", "4f", 0.3251, 0.0209, 0.6796]], "relaxed_in": "r²SCAN", "starting_structure": "a guess, made by putting other elements into another crystal's structure, with its cell estimated from like compounds, by learned potentials and a fit to DFT's volumes"}, "values": {"r²SCAN_gap_without_the_coupling_eV": 4.47, "r²SCAN_gap_with_the_coupling_eV": 4.46, "valence_top_at": "near k = (0.5, 0.3, −0.5)", "conduction_bottom_at": "near k = (0.5, 0.3, −0.5)", "valence_spin_splitting_meV": 0, "valence_spin_splitting_coefficient_α_eV_Å": 0, "conduction_spin_splitting_meV": 0, "conduction_spin_splitting_coefficient_α_eV_Å": 0}, "ground_state": {"method": "r²SCAN", "program": "dft", "energy_above_hull_meV_per_atom": 0, "magnetic_order": "none"}, "notes_on_the_results": {"notes": ["Without the coupling, neither edge is a threefold level that lies clear of the other bands, so no split-off energy is given."]}, "run_times": {"this_property": ["r²SCAN+SOC single point with band energies (10 atoms, 48 k-points, with a search for the band edges over many further k-points): 3.3 min on 16 vCPUs (Intel Xeon)."]}}